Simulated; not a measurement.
{"formula": "YNb3S6", "space_group": "P6_3/mcm", "property": "large polarons", "method": {"name": "r²SCAN, by Fröhlich's model and Feynman's solution of it, from the band masses, the Born charges and the vibrations at Γ", "program": "dft", "known_error": "In our tests on six simple semiconductors and halides, the electrons' coupling lay within 20% of the value that follows from measurements in five (listed by Devreese, arXiv:cond-mat/0004497) and was half of it in CuCl (whose measured phonon we took from memory), and holes, edges of d or f bands and compounds of Pb, Bi or Po weren't tested."}, "notes": ["Masses are in electron masses, at the polar phonons' energy from each band edge, and α is the Fröhlich coupling. The model leaves out short-range forces, which can trap a carrier whatever its α."], "caution": "Some of these results are doubtful; see the notes after them.", "structure": {"cell": {"a": 5.821, "c": 13.78}, "sites": [["Y", "2b", 0, 0, 0], ["Nb", "2a", 0, 0, 0.25], ["Nb", "4c", "1/3", "2/3", 0.25], ["S", "12k", 0.3374, 0, 0.136]], "relaxed_in": "r²SCAN", "starting_structure": "a guess, made by putting other elements into another crystal's structure, and relaxing or resizing it with learned potentials"}, "values": {"electron_frohlich_coupling": 0.283, "electron_polaron_binding_meV": 7.4, "electron_polaron_mass_m_e": 0.53, "hole_frohlich_coupling": 0.281, "hole_polaron_binding_meV": 7.4, "hole_polaron_mass_m_e": 0.52, "mean_longitudinal_polar_phonon_meV": 26}, "ground_state": {"method": "r²SCAN", "program": "dft", "energy_above_hull_meV_per_atom": 0, "magnetic_order": "none"}, "notes_on_the_results": {"notes": ["ε∞ is 11.94 and ε₀ is 14.7, and 1/ε∞ − 1/ε₀, as a mean over directions, is 0.0178. The longitudinal polar modes that screen most lie between 14 and 46 meV. One mean stands for them only roughly.", "Electrons, at M: the conductivity mass is 0.50, and α uses ⟨√m⟩² = 0.51. Summed over the polar modes, α is 0.28, and with a mean phonon of 26 meV the length √(ħ/2mω) is 17.0 Å. The polaron is bound by 7.4 meV, and its mass is 0.53.", "Holes, at Γ: the conductivity mass is 0.50, and α uses ⟨√m⟩² = 0.50. Summed over the polar modes, α is 0.28, and with a mean phonon of 26 meV the length √(ħ/2mω) is 17.0 Å. The polaron is bound by 7.4 meV, and its mass is 0.52. With the band's anisotropy, the coupling is taken to add to the polaron's mass as α = 0.31 would in a round band.", "With so narrow a calculated gap, ε∞ and a light band's mass can be far off, and the polarons' values with them.", "The remaining notes are on the crystal's structure and ground state.", "At its size, the gap in r²SCAN is typically 20 to 40% too narrow, by our tests, and can be under half the real one."]}, "run_times": {"this_property": ["r²SCAN DFPT Γ-point phonons, permittivity and Born charges with their ground state (20 atoms, 81 k-points, further k-points of its own for the field's response): 1.7 min on 16 vCPUs (AMD EPYC).", "r²SCAN single point with band energies, 2 runs (20 atoms, 81 k-points): 11 s (bands at 49 k-points) and 12 s (bands at 42 k-points) on 16 vCPUs (AMD EPYC).", "Together these used 34 vCPU-minutes."]}}